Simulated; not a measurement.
{"formula": "MgInCrO4", "space_group": "P4_122", "property": "lattice thermal conductivity", "of": {"temperature_K": 300}, "method": {"name": "the phonons' Boltzmann equation with three-phonon, four-phonon and isotope scattering but none by spins, and wave-like tunnelling between branches, on forces from r²SCAN+U", "program": "The DFT code, phono3py 4.13 and FourPhonon 1.3, with our own scripts for the force constants", "known_error": "In our test of r²SCAN near 300 K on 44 crystals that are bonded in three dimensions, it lay typically 13% above single crystals' measured values and 50% above polycrystals', and one in ten was off by a factor of 2. None of those was a metal or a magnet, or held hydrogen."}, "notes": ["The conductivity is a mean over directions, for the perfect lattice as it is at 0 K, whether or not that survives to this temperature.", "The force constants were fitted to the forces in 26 randomly displaced supercells, with Born charges found by perturbation theory with PBEsol+U, on the crystal as relaxed in that, with a U of 2.8 eV on Cr.", "The forces are those of the antiferromagnetic state that was calculated, at 0 K. Heat that the spins carry is left out, and so is their scattering of phonons. That scattering would lower the lattice's part, above all where the spins are disordered. In our test at 300 K, MnF₂, MnO and MnTe, and NiO and Fe₂O₃ with a U, came out at 0.7 to 1.4 times their measured conductivities, but Cr₂O₃ at 3.4 times.", "The strongest bonds set the cubic forces' share, which says little of a loosely held atom.", "The carriers' medians are weighted by the heat that each mode carries, and that of the free path needn't be the product of the other two. These medians follow whichever modes still carry the heat, so more scattering can raise them.", "Branches are counted from the lowest at each wavevector.", "The phonons' mesh has 245 wavevectors, and a listed mode's share of the heat is that of all its equivalent wavevectors together. The modes nearest Γ also stand for the longer waves that the mesh misses, so their shares, and those of the lowest frequencies, depend on the mesh.", "Tunnelling between branches is in the conductivity, and is left out of the shares of the heat and of the medians.", "The crystal is taken as perfectly ordered, and any mixing of its elements on one kind of site, as in a solid solution, would usually lower the conductivity, and greatly if their masses differ widely.", "An element's sites are numbered in the order in which the structure lists them.", "The heat capacity and the diffusivity too are the vibrations' alone.", "Wavevectors q are in the reciprocal axes of the conventional cell.", "The remaining notes are on the crystal's structure and ground state.", "In our tests on oxides, the gap in r²SCAN with a U missed measured ones by 0.5 eV on average, and was about as often too wide as too narrow.", "r²SCAN+U can choose the wrong magnetic order, or give one to a crystal that really has none."], "structure": {"cell": {"a": 6.083, "c": 8.568}, "sites": [["Mg", "4a", 0, 0.2488, 0], ["In", "4c", 0.2505, 0.2505, 0.375], ["Cr", "4b", 0.5, 0.2495, 0], ["O", "8d", 0.0292, 0.259, 0.7579], ["O", "8d", 0.2583, 0.4753, 0.983]], "relaxed_in": "r²SCAN+U (U = 1 eV on Cr)", "starting_structure": "a calculated one from the Open Quantum Materials Database"}, "values": {"conductivity_W_per_m_K": 25, "conductivity_by_axis_W_per_m_K": {"a": 24, "b": 24, "c": 26}, "isotopically_pure_conductivity_W_per_m_K": 25, "conductivity_in_100_nm_grains_W_per_m_K": 11, "conductivity_by_axis_within_one_100_nm_grain_W_per_m_K": {"a": 10, "b": 10, "c": 11}, "frequency_below_which_heat_is_carried_in_100_nm_grains_cm-1": {"50%": 99, "90%": 260}, "percent_of_heat_by_the_lowest_three_branches_in_100_nm_grains": 53, "lattice_thermal_diffusivity_mm2_per_s": 9.1, "isochoric_heat_capacity_MJ_per_m3_K": 2.72, "heat_carriers": {"median_free_path_nm": 150, "median_speed_km_per_s": 3.7, "median_lifetime_ps": 36, "percent_of_heat_capacity_that_carries_half_the_heat": 0.66}, "frequency_below_which_heat_is_carried_cm-1": {"50%": 71, "90%": 195}, "percent_of_heat_by_frequency_cm-1": {"0 to 50": 29, "50 to 100": 46, "100 to 150": 12, "150 to 200": 3, "200 to 250": 4, "250 to 300": 3, "over 300": 2}, "percent_of_heat_by_branch": {"1": 20, "2": 36, "3": 20, "4": 5, "5": 2, "6": 1, "7 to 84": 16}, "modes_that_carry_the_most_heat": [{"branch": 2, "at": "q = (1/7, 0, 0)", "equivalent_wavevectors": 4, "frequency_cm-1": 33, "speed_km_per_s": 4.2, "lifetime_ps": 300, "percent_of_heat": 8.5}, {"branch": 3, "at": "q = (1/7, 0, 0)", "equivalent_wavevectors": 4, "frequency_cm-1": 56, "speed_km_per_s": 7.0, "lifetime_ps": 63, "percent_of_heat": 5.0}, {"branch": 3, "at": "q = (1/7, 0, 1/5)", "equivalent_wavevectors": 8, "frequency_cm-1": 81, "speed_km_per_s": 6.9, "lifetime_ps": 35, "percent_of_heat": 4.6}, {"branch": 1, "at": "q = (0, 0, 1/5)", "equivalent_wavevectors": 2, "frequency_cm-1": 32, "speed_km_per_s": 4.1, "lifetime_ps": 270, "percent_of_heat": 3.7}, {"branch": 2, "at": "q = (0, 0, 1/5)", "equivalent_wavevectors": 2, "frequency_cm-1": 33, "speed_km_per_s": 4.1, "lifetime_ps": 270, "percent_of_heat": 3.6}, {"branch": 2, "at": "q = (1/7, 1/7, 1/5)", "equivalent_wavevectors": 8, "frequency_cm-1": 56, "speed_km_per_s": 4.0, "lifetime_ps": 85, "percent_of_heat": 3.3}, {"branch": 2, "at": "q = (1/7, 1/7, 0)", "equivalent_wavevectors": 4, "frequency_cm-1": 46, "speed_km_per_s": 4.0, "lifetime_ps": 120, "percent_of_heat": 2.7}, {"branch": 2, "at": "q = (1/7, 0, 1/5)", "equivalent_wavevectors": 8, "frequency_cm-1": 38, "speed_km_per_s": 3.6, "lifetime_ps": 75, "percent_of_heat": 2.7}], "heat_capacity_weighted_anharmonic_linewidth_percent_of_frequency": 0.79, "cubic_forces_at_classical_thermal_displacements_percent_of_harmonic": 15, "four_phonon_percent_of_heat_carrying_phonons_scattering": 3, "tunnelling_percent_of_conductivity": 2}, "ground_state": {"method": "r²SCAN+U", "program": "dft", "energy_above_hull_meV_per_atom": 24, "magnetic_order": "antiferromagnetic"}, "notes_on_the_results": {"notes": ["The conductivity would be 3% higher without four-phonon scattering, and unchanged in the relaxation-time approximation.", "Our own correction for the longest sound waves, which phono3py's mesh samples poorly, gives 17% of the conductivity.", "The grains' walls are taken to scatter every phonon. The conductivity in grains includes 0.56 W/(m K) of tunnelling, which was calculated again with the walls' scattering added to the modes' widths. The values by axis within one grain include tunnelling.", "By the fitted force constants, the lowest optical mode at Γ is 116 cm⁻¹, moving the atoms mostly perpendicular to c, with 72% of its kinetic energy on In, 12% on O and 11% on Cr; and the lowest mode of the waves that double the cell, at X, is 73 cm⁻¹, moving the atoms mostly perpendicular to c, with 55% of its kinetic energy on In, 21% on Cr and 20% on O (11% on O2). A mode can be low because its atoms are heavy, so these shares needn't show which atom is held most loosely.", "A separate calculation of its harmonic spectrum, by frozen waves, found no imaginary mode at its own wavevectors."]}, "run_times": {"this_property": ["Drawing of randomly displaced supercells: 4 s on 4 vCPUs (AMD EPYC).", "r²SCAN+U single point, 30 runs (spin-polarised): from 31 s (224 atoms, 1 k-point) to 3.6 min (280 atoms, 4 k-points) on 16 vCPUs (AMD EPYC), summing to 33 min.", "PBEsol+U single point, 2 runs (56 atoms, spin-polarised): 15 s (3×3×3 k-mesh) and 27 s (54 k-points) on 16 vCPUs (AMD EPYC).", "PBEsol+U relaxation (56 atoms, 3×3×3 k-mesh, spin-polarised, 5 steps): 20 s on 16 vCPUs (AMD EPYC).", "PBEsol+U single point with band energies, 2 runs (56 atoms, 54 k-points, spin-polarised): 67 s (bands at 24 k-points) and 85 s (bands at 53 k-points) on 16 vCPUs (AMD EPYC).", "PBEsol+U DFPT permittivity and Born charges with their ground state (56 atoms, 36 k-points, further k-points of its own for the field's response, spin-polarised): 2.8 min on 16 vCPUs (AMD EPYC).", "phono3py and FourPhonon, phonon Boltzmann transport with three-phonon scattering and randomly sampled four-phonon processes, after a fit of force constants to given forces (28 atoms, 245 three-phonon q-points): 4.5 min on 16 vCPUs (Intel Xeon).", "Together these used 12 vCPU-hours."]}}